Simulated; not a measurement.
{"formula": "LaTe", "space_group": "Fm-3m", "property": "the bulk modulus, at the volume where the RPA's energy is least", "method": {"name": "the RPA on the bulk modulus, starting from the crystal as relaxed in r²SCAN+rVV10", "program": "VASP 6.6.1; our DFT code", "by_quantity": ["bulk modulus: RPA"], "in_general": "Exact exchange plus correlation in the random-phase approximation (RPA), on r²SCAN's orbitals (usually PBEsol's with Na), at five volumes, without vibrations. The ground state's method gives the curve's shape. Against measurements listed by Goldzak et al. (2022) and Levämäki et al. (2014), it missed on average by 2% for seven simple insulators, 4% for ten nonmagnetic transition metals and 7% for five soft metals. r²SCAN missed by 3, 8 and 6%. VASP gives the exchange and correlation energies, or our DFT code for a soft metal, and the other repeats them only in a separate check. Our own scripts choose the cells, combine and extrapolate the runs, and fit the curve.", "caveats": ["The error is judged from the energies' scatter and their changes with the settings, and from the error of the volume, on which a modulus depends steeply. It leaves out the RPA's own error."]}, "notes": ["VASP calculated the energy by the RPA, with exact exchange, on r²SCAN's orbitals, at 27.62, 30.52, 33.73, 37.28 and 41.20 Å³ per atom.", "The exact exchange has a correction for the frozen outer core of Te, from separate runs with and without those shells in the valence.", "The error is judged from the energies' scatter and their changes with the settings, and from the error of the volume, on which a modulus depends steeply. It leaves out the RPA's own error. The calculations went as far as 216 k-points, with reduced cutoffs on the finest mesh."], "structure": {"cell": {"a": 6.462}, "sites": [["La", "4a", 0, 0, 0], ["Te", "4b", 0.5, 0.5, 0.5]], "relaxed_in": "r²SCAN+rVV10", "starting_structure": "a measured one from the Crystallography Open Database"}, "values": {"bulk_modulus_by_the_RPA_in_GPa": 66}, "notes_on_the_results": {"notes": ["Bulk modulus by the RPA: 66 ± 6 GPa, at zero pressure and without vibrations. That is at 33.21 Å³ per atom, where its energy is least.", "From the same cells r²SCAN+rVV10 gives 60 GPa, at its own 33.73 Å³ per atom, and 65 at the RPA's volume. The two methods' own moduli differ by no more than the error, so this doesn't settle which is the larger.", "At those volumes the RPA's energy lies 267, 51, 0, 80 and 265 meV per atom above the lowest of them, and r²SCAN+rVV10's figures are 299, 69, 0, 59 and 216.", "r²SCAN+rVV10's curve is scaled and tilted to fit the RPA's energies, which scatter about it by 1.0 meV per atom. The symmetry is kept, so nothing here tests whether the crystal is stable."], "on_the_method": {"uncertainty_of_the_calculation": {"bulk modulus": "5.1 GPa"}}}, "run_times": {"this_calculation": ["Our DFT code, r²SCAN+rVV10 relaxation in a fixed cell, 5 runs (2 atoms, 15×15×15 k-mesh, 1 step): 8 to 11 s each on 4 vCPUs (Intel Xeon), summing to 46 s."]}}